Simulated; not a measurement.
{"formula": "(O2)ZrF5", "space_group": "Cmmm", "property": "refractive index and optical absorption", "method": {"name": "r²SCAN+rVV10 by independent particles, moved to HSE06's gap, without excitons, local fields, phonons or spin–orbit coupling", "program": "dft", "known_error": "We have no test on magnets, and in our tests on 54 other crystals with direct gaps over 1.2 eV, it missed the refractive index measured below the gap by 3% on average."}, "notes": ["Local fields, which are strong in an O–O pair, would lower the index most along its bond, and can halve the birefringence.", "The onsets share the error of HSE06's gap. We have no test on such magnets, and in our tests on 44 magnetic insulators of 3d metals HSE06 missed the measured gap by 0.7 eV on average.", "The remaining notes are on the crystal's structure and ground state.", "Where the moments lie on non-metals, the gap in r²SCAN+rVV10 can be far narrower than a hybrid functional's.", "r²SCAN+rVV10 can choose the wrong magnetic order, or give one to a crystal that really has none."], "caution": "Some of these results are doubtful; see the notes after them.", "structure": {"cell": {"a": 6.711, "b": 9.348, "c": 7.079}, "sites": [["Zr", "4i", 0, 0.3074, 0], ["O", "4j", 0, 0.4388, 0.5], ["O", "4k", 0, 0, 0.419], ["F", "4l", 0, 0.5, 0.164], ["F", "8n", 0, 0.2462, 0.2788], ["F", "8p", 0.1981, 0.1312, 0]], "relaxed_in": "r²SCAN+rVV10", "starting_structure": "a calculated one from the Alexandria database"}, "values": {"refractive_index_at_long_wavelengths": 2.12, "electronic_permittivity": 4.73, "refractive_index_at_589_nm": 1.37, "refractive_index_at_589_nm_by_polarisation": {"along a": 1.51, "along b": 1.28, "along c": 1.33}, "birefringence_at_long_wavelengths": 1.181, "birefringence_at_589_nm": 0.232, "abbe_number": null, "onset_of_direct_absorption_at_1_per_μm_eV": 1.21, "onset_above_band_gap_eV": 0.11, "onset_of_direct_absorption_at_10_per_μm_eV": 1.43, "direct_absorption_at_589_nm_per_μm": 29, "efficiency_of_an_ideal_solar_cell_0.5_μm_thick_by_direct_absorption_percent": 29.1}, "ground_state": {"method": "r²SCAN+rVV10", "program": "dft", "energy_above_hull_meV_per_atom": 67, "magnetic_order": "ferromagnetic", "kind_of_order_is_decided_in_this_method": false}, "notes_on_the_results": {"notes": ["Every transition is moved up by 0.96 eV, which makes the least direct gap 1.21 eV, as in HSE06. The band gap in HSE06 is 1.10 eV, and without phonons nothing is absorbed between the two.", "The transition across r²SCAN+rVV10's least direct gap, at Γ, is weak: its Kane energy 2|p|²/m is 0.02 eV, as a mean over polarisations (0.00 along a, 0.00 along b and 0.05 along c). No transition at that point up to 3.0 eV higher has a mean Kane energy of 1 eV.", "The polarisations' onsets lie close together: their spread, from where one reaches 1 per μm to where all do, is 0.02 eV.", "Up to 8 eV, the mean ε₂, smoothed, has peaks of 6.7 at 1.8 eV and 2.2 at 3.1 eV.", "Light of 589 nm lies above the direct gap, so the index there is the real part of a complex one, which we haven't tested and which can change fast with the wavelength. The mean index doesn't rise from 656 nm to 486, where it is 2.19 and 1.06, so it has no Abbe number.", "The mean indices, the absorption, its onsets and the efficiency are from n and k averaged over the three principal polarisations, whose permittivities are the eigenvalues of the complex tensor. The electronic permittivity is the mean of those eigenvalues in the static limit, and so needn't be the mean index squared. At 589 nm the three polarisations have indices of 1.28, 1.33 and 1.51, and coefficients 4πk/λ of 39, 46 and 1.1 per μm. Where the polarisations differ much, a real film or powder can be far from their mean, depending on its grains' size and orientation. Strong transitions at lower photon energies push at least one polarisation's ε₁ near or below zero there. Local fields and those transitions' lifetimes would move and weaken that resonance, so the values at this wavelength are only rough.", "Sunlight (AM1.5G) offers 44.2 mA/cm² above the band gap of 1.10 eV, of which a film 500 nm thick on a mirror, with no reflection at its front, absorbs 39.3 by direct transitions. With only the radiative loss of a perfect absorber with that gap, a film's efficiency would be 29.1%. That is as uncertain as the absorption near the edge.", "The shift exceeds the gap that it corrects, so the strength of the absorption near the edge is uncertain. Where that absorption is strong, the index is uncertain too, even at long wavelengths. In a magnet one shift for all transitions is crude, and those within an ion's own shell, which colour many such crystals, are missing. Local fields would lower the index and the absorption most for light polarised perpendicular to its layers. In our tests on four layered semiconductors, that index less the one within the layers was 0.2 to 0.6 too high, so a large birefringence may be half the real one, and a small one many times too small or of the wrong sign.", "The remaining notes are on the crystal's structure and ground state.", "The magnetic order is undecided, since the lowest states are too close to rank with confidence.", "The gap depends on the order: in r²SCAN+rVV10 and on the same k-points, another state, with opposed spins and no net moment, has a gap that is 0.08 eV wider."]}, "run_times": {"this_property": ["HSE06 single point with band energies (16 atoms, 45 k-points, bands at 7 k-points, spin-polarised): 43 s on 16 vCPUs (AMD EPYC).", "r²SCAN+rVV10 single point with independent-particle optics, 2 runs (16 atoms, 192 k-points, spin-polarised): 20 s (1 k-point for the optics, 29 empty bands) and 5.6 min (59 empty bands) on 16 vCPUs (AMD EPYC).", "Together these used 1.8 vCPU-hours."]}}